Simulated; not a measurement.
{"material": "amorphous Hf₄₉Ta₂₃Mg₁₇Al₁₁ oxide", "nominal_atomic_percent": {"Al": 3.81, "Hf": 16.96, "Mg": 5.88, "O": 65.4, "Ta": 7.96}, "how_its_cells_were_made": "The learned potential PET-MAD-S 1.6 cooled 6 melts of about 101 atoms (starting temperature 4400 K) at 96 to 97 K/ps, with its pressure corrected to DFT's, to 45% of their starting temperature, and then to 300 K in a few ps. VASP, in r²SCAN+rVV10 without spin, then relaxed each glass's atoms and volume at 0 K. Springs kept the hot anions from pairing. So fast a quench leaves more disorder than a real glass has, and the composition may really crystallise or unmix.", "cells": 6, "density": {"method": "The volume that VASP's r²SCAN+rVV10 gave after the learned potential's quench.", "known_error": "It was 4% from the measured density (root mean square) in 45 oxide glasses and dense films.", "g_per_cm3": 7.8}, "thermal_conductivity": {"method": "Calculated by the harmonic theory of Allen and Feldman, in r²SCAN+rVV10 without spin, by our plane-wave PAW DFT code. That relaxed each cell's atoms again at its volume, to 0.003 eV/Å, and found its force constants by perturbation theory, at 500 eV and Γ. They were interpolated to 4×4×4 wavevectors, with the long-ranged forces of the Born charges. A mode's diffusivity sums its couplings to the others by the heat flux, and we gave that sum's delta function a Gaussian's standard deviation of 1.2 meV, which is four spacings of the lower half of the modes. The modes have Bose–Einstein statistics, and the structure is frozen at every temperature. Anharmonicity, the long free paths of sound waves, any electrons' heat and a film's interfaces are left out.", "known_error": "It usually reads low, and it failed its check on films. For about 55 bulk oxide glasses at room temperature, it gave a median 0.8 of the measured value, and 0.65 to 1.1 for eight in ten. About a quarter of those were measured as diffusivities, which we multiplied by our own heat capacities. For 19 oxide and nitride films the median was 0.8 too, but that range was 0.5 to 1.6, and it predicted the changes between one laboratory's films no better than assuming none. In–Zn and In–Ga–Zn oxides read 0.45 to 0.75, and no oxide of Hf or Zr could be checked. Other temperatures are nearly unchecked, and the cold values can be much lower still, as Si₃N₄'s was at 100 K.", "numerical_tests": "In tests on three to fourteen oxide cells each, other k-points, a higher cutoff or HSE06 moved the value at 300 K by under 2%. Twice the atoms moved Al₂O₃'s by 2%, and SiO₂'s by −1 ± 8%. VASP's force constants, with our own sum, agreed within 3% in two cells.", "cautions": ["Some of these results are doubtful; see the notes after them."], "at_300_k_w_per_m_k": 0.799, "its_standard_error_over_the_cells": 0.01, "by_cell_at_300_k_w_per_m_k": {"1": 0.837, "2": 0.782, "3": 0.747, "4": 0.83, "5": 0.781, "6": 0.816}, "thermal_diffusivity_at_300_k_mm2_per_s": 0.319, "by_temperature_w_per_m_k": {"100 K": 0.375, "150 K": 0.528, "200 K": 0.647, "250 K": 0.735, "300 K": 0.799, "400 K": 0.881, "500 K": 0.927, "600 K": 0.955}, "notes_on_the_results": {"cautions": ["In cells 1 and 6, some interpolated modes away from Γ are imaginary, and are left out."]}}, "minimum_thermal_conductivity": {"method": "Cahill and Pohl's formula, for comparison, with the speeds of sound from Voigt's averages of VASP's r²SCAN+rVV10 elastic constants. For those a learned potential proposed how the ions follow a strain.", "known_error": "For about 75 oxides and nitrides, the value at 300 K was a median 1.0 times the measured one, and 0.7 to 1.6 for eight in ten. Such cells' Young's moduli average about a fifth under the measured ones, so the speeds are probably a tenth low.", "longitudinal_and_transverse_speeds_km_per_s": [4.74, 2.54], "at_300_k_w_per_m_k": 0.93, "at_high_temperature_w_per_m_k": 1.0}, "thermodynamics": {"method": "Our harmonic sums over the same r²SCAN+rVV10 modes of our DFT code, at constant volume.", "known_error": "They weren't checked against measurements. They leave out anharmonicity, expansion, the glass transition and the configurational entropy.", "heat_capacity_j_per_g_k": {"100 K": 0.129, "150 K": 0.196, "200 K": 0.25, "250 K": 0.291, "300 K": 0.321, "400 K": 0.361, "500 K": 0.384, "600 K": 0.398}, "vibrational_entropy_at_300_k_j_per_k_and_mole_of_atoms": 19.2, "zero_point_energy_mev_per_atom": 71.5}, "vibrations": {"method": "Our sums over the same harmonic r²SCAN+rVV10 modes and Allen–Feldman diffusivities of our DFT code, with the cells pooled. A participation ratio is 1 where all atoms share a mode's energy equally.", "known_error": "They weren't checked against measurements. In four cells of various glasses, VASP's wavenumbers agreed within about 5 cm⁻¹ (root mean square). So small a cell describes the lowest band poorly, and overstates a localised mode's participation ratio.", "columns": ["per cent of the modes", "their mean diffusivity in mm²/s", "per cent of the conductivity at 300 K", "their mean participation ratio at Γ", "per cent of the infrared intensity at Γ, by the Born charges of every cell"], "by_wavenumber_per_cm": {"0 to 50": [1.8, 0.807, 6.1, 0.16, 0.2], "50 to 100": [7.4, 0.453, 14.2, 0.22, 0.7], "100 to 150": [8.9, 0.357, 13.1, 0.24, 1.7], "150 to 200": [8.0, 0.304, 9.7, 0.32, 2.5], "200 to 250": [7.8, 0.268, 8.1, 0.36, 5.5], "250 to 300": [7.2, 0.281, 7.5, 0.36, 8.1], "300 to 350": [7.4, 0.296, 7.6, 0.36, 11.7], "350 to 400": [7.2, 0.295, 6.9, 0.35, 12.1], "400 to 450": [7.2, 0.291, 6.3, 0.34, 9.7], "450 to 500": [6.7, 0.273, 5.1, 0.33, 10.5], "500 to 550": [6.1, 0.273, 4.3, 0.31, 8.0], "550 to 600": [5.4, 0.256, 3.2, 0.27, 7.4], "600 to 650": [4.4, 0.271, 2.5, 0.24, 5.8], "650 to 700": [3.6, 0.29, 2.0, 0.24, 5.7], "700 to 750": [3.4, 0.282, 1.6, 0.24, 3.5], "750 to 800": [2.5, 0.258, 1.0, 0.19, 2.5], "800 to 850": [2.5, 0.168, 0.6, 0.16, 1.9], "850 to 900": [1.6, 0.116, 0.2, 0.08, 1.5], "900 to 950": [0.8, 0.091, 0.1, 0.05, 0.8], "950 to 1000": [0.3, 0.042, 0.0, 0.03, 0.4]}}, "dielectric_response": {"method": "Perturbation theory in r²SCAN+rVV10 by our DFT code, on a shifted 2×2×2 mesh, with the ions' part from the harmonic modes at Γ. One soft mode can dominate that part in a cell, so these are medians over every cell.", "known_error": "These weren't themselves checked against measurements. In 356 oxide cells both constants were a median 2% above those of a method in VASP, whose static constant erred by about 25% against measured oxides. That one was 1.6 to 1.8 times too high for five of nine films with much La or Zr, and only 0.4 to 0.6 of the four highest measured constants, those of Nb₂O₅, SrTa₂O₆, LaLuO₃ and a bismuth borate.", "electronic_dielectric_constant": 4.06, "static_dielectric_constant": 18.1, "mean_born_charges_e": {"Al": 3.04, "Hf": 4.96, "Mg": 2.24, "O": -2.36, "Ta": 5.69}}, "run_times": ["r²SCAN+rVV10 relaxation, perturbation theory with a field and Allen–Feldman sums in our DFT code, 6 runs (101 atoms): 528 to 886 s each on 16 vCPUs (AMD EPYC)."]}